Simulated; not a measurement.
{"formula": "La2YCu2", "space_group": "P4/mbm", "property": "orbital make-up of the electronic states", "method": {"name": "r²SCAN, with Löwdin's projections of the states", "program": "our DFT code", "known_error": "In our tests on 61 crystals, our DFT code and VASP agreed within 0.05 eV on a centre and 1 point on a share nine times in ten, but another choice of orbitals often changes a share by 10 to 60% of itself, and typically moves a centre by 0.1 eV, or by 0.3 for an early metal's d and 0.7 for a metal's p."}, "notes": ["Our DFT code projects the states on free atoms' orbitals, made orthogonal by Löwdin's method, and our own script averages over energy, so counts and shares are approximate.", "A shell's centre is the mean energy of the middle 80% of its filled states, over all its element's atoms, and its marks are the means around their 10% and 90% points. Its count includes its share of the bonds, so a formally empty shell has one too.", "Energies are from the Fermi level, and states are counted down to −12 eV, or −17 for La 5d and Y 4d. A shell may have gaps between its marks, so its centre is a mean and needn't be a level. Weight in a distant band can pull a mark far out, and the centre too.", "Densities of states are of both spins, and are converged to about 5%, except beside narrow peaks and in dips. Those at the Fermi level are averaged over about 0.1 eV, so beside a steep edge they take in its tail.", "The rest of the states lies in shells that aren't named, such as most elements' outer s, or in no orbital, as between the atoms. Most metals' empty p shells aren't projected on, so their neighbours' counts and shares take in part of that weight.", "The d shells of La and Y are wide enough to take in part of the neighbours' states, so their weight in the filled states and at the Fermi level can be too high.", "The f shell of La is empty in the free atom, so its count is mixed in from other states, and its weight in the filled states and at the Fermi level depends much on the projection."], "structure": {"cell": {"a": 8.196, "c": 3.88}, "sites": [["La", "4g", 0.1664, 0.6664, 0], ["Y", "2b", 0, 0, 0.5], ["Cu", "4h", 0.3792, 0.8792, 0.5]], "relaxed_in": "r²SCAN", "starting_structure": "a calculated one from the Alexandria database"}, "values": {"filled_shells": {"La 5d": {"electrons_per_atom": 2.5, "centre_eV": -1.59, "lower_mark_eV": -3.7, "upper_mark_eV": -0.2}, "La 4f": {"electrons_per_atom": 0.1, "centre_eV": -1.29, "lower_mark_eV": -3.4, "upper_mark_eV": -0.1}, "Y 4d": {"electrons_per_atom": 1.9, "centre_eV": -1.14, "lower_mark_eV": -3.3, "upper_mark_eV": -0.2}, "Cu 3d": {"electrons_per_atom": 9.7, "centre_eV": -3.23, "lower_mark_eV": -3.6, "upper_mark_eV": -2.9}}, "states_at_the_fermi_level_per_eV_per_atom": 0.98, "mean_states_per_eV_per_atom_in_ranges_from_the_fermi_level": {"−1.5 to 0 eV": 0.76, "−0.3 to 0 eV": 0.98, "0 to 0.3 eV": 1.03, "0 to 1.5 eV": 1.33}, "shares_at_the_fermi_level_percent": {"La 5d": 52, "Y 4d": 21, "La 4f": 5, "Cu 3d": 3, "the rest": 19}, "states_at_the_fermi_level_per_eV_per_atom_of_its_element": {"La 5d": 1.27, "La 4f": 0.13, "Y 4d": 1.03, "Cu 3d": 0.078}}, "ground_state": {"method": "r²SCAN", "program": "our DFT code", "energy_above_hull_meV_per_atom": 78, "magnetic_order": "none"}, "notes_on_the_results": {"notes": ["Within 1.5 eV of the Fermi level the density of states, per eV and atom and averaged over about 0.1 eV, is highest (1.84) at +0.85 eV. It stays above half of that from −0.53 to +1.33 eV. Within 1.5 eV of the Fermi level it is lowest (0.33) at −1.20 eV."]}, "run_times": {"this_property": ["Our DFT code, r²SCAN single point with density of states (10 atoms, 225 k-points, 1,088-point k-mesh for the density of states): 24 s on 16 vCPUs (AMD EPYC)."]}}